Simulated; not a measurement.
{"formula": "InAlSe2", "space_group": "Cm", "property": "Bader charges", "method": {"name": "r²SCAN+rVV10, with Bader's analysis of the density", "program": "our DFT code", "known_error": "In our tests on over 100 crystals, our DFT code's and VASP's mean charges of an element differed by 0.01 e in the median, and by about 0.3 e at most, in perchlorates, where our DFT code's match a calculation with all the electrons."}, "notes": ["A Bader charge is not an oxidation state: in a salt it's usually smaller, and in an alloy it also counts how the atoms share the space.", "Our own script averages the atoms' charges, and gives any maximum of the density on a bond between two like atoms of a non-metal or metalloid to those atoms."], "caution": "The crystal's structure or ground state is in some doubt; see the notes after the results.", "values": {"mean_charges_e": {"In": 0.61, "Al": 2.22, "Se": -1.41}, "mean_basin_volumes_Å3": {"In": 27.5, "Al": 6.3, "Se": 36.1}}, "structure": {"cell": {"a": 6.315, "b": 12.103, "c": 6.376, "beta": 119.56}, "sites": [["In", "4b", 0, 0.2017, 0], ["Al", "2a", 0.3236, 0, 0.5811], ["Al", "2a", 0.5917, 0, 0.3065], ["Se", "2a", 0.2392, 0, 0.9035], ["Se", "2a", 0.9202, 0, 0.2284], ["Se", "4b", 0.0322, 0.3489, 0.5166]], "relaxed_in": "r²SCAN+rVV10", "starting_structure": "a calculated one from the Alexandria database"}, "ground_state": {"method": "r²SCAN+rVV10", "program": "our DFT code", "energy_above_hull_meV_per_atom": 66, "magnetic_order": "none"}, "notes_on_the_results": {"notes": ["The remaining notes are on the crystal's structure and ground state.", "The crystal lies 66 meV per atom above another structure of this formula, one from OQMD in space group I4/mcm.", "At its size, the gap in r²SCAN+rVV10 is typically 20 to 40% too narrow, by our tests, and can be under half the real one."]}, "run_times": {"this_property": ["Our DFT code, r²SCAN+rVV10 single point with Bader charges (8 atoms, 192 k-points): 70 s on 4 vCPUs (Intel Xeon)."]}}